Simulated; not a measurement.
{"formula": "Eu5(BO3)3Cl", "space_group": "C222_1", "property": "refractive index and optical absorption", "method": {"name": "r²SCAN by independent particles, moved to HSE06's gap, without excitons, local fields, phonons or spin–orbit coupling", "program": "dft", "known_error": "We have no test on magnets, and in our tests on 54 other crystals with direct gaps over 1.2 eV, it missed the refractive index measured below the gap by 3% on average."}, "notes": ["The onsets share the error of HSE06's gap. In our tests on three rock-salt chalcogenides of divalent europium, HSE06's gap was 1 to 1.5 eV narrower than the measured one, and we have no test on its other compounds.", "The remaining notes are on the crystal's structure and ground state.", "r²SCAN can make the volume of a compound of divalent Eu 5% too small.", "r²SCAN puts europium's filled 4f states too high, so the real gap may be much wider than r²SCAN's.", "r²SCAN can choose the wrong magnetic order, or give one to a crystal that really has none."], "caution": "Some of these results are doubtful; see the notes after them.", "values": {"refractive_index_at_long_wavelengths": 1.93, "electronic_permittivity": 3.74, "refractive_index_at_589_nm": 2.05, "refractive_index_at_589_nm_by_polarisation": {"along a": 2.01, "along b": 2.07, "along c": 2.06}, "birefringence_at_long_wavelengths": 0.03, "birefringence_at_589_nm": 0.06, "abbe_number": null, "onset_of_direct_absorption_at_1_per_μm_eV": 2.46, "onset_above_band_gap_eV": 0.13, "onset_of_direct_absorption_at_10_per_μm_eV": 3.08, "direct_absorption_at_589_nm_per_μm": 0, "efficiency_of_an_ideal_solar_cell_0.5_μm_thick_by_direct_absorption_percent": 12.5}, "structure": {"cell": {"a": 9.958, "b": 14.168, "c": 7.365}, "sites": [["Eu", "4a", 0.238, 0, 0], ["Eu", "4b", 0, 0.3645, 0.25], ["Eu", "4b", 0, 0.6372, 0.25], ["Eu", "8c", 0.1325, 0.1272, 0.5616], ["B", "4a", 0.6289, 0, 0], ["B", "8c", 0.1988, 0.2129, 0.9698], ["O", "4a", 0.4891, 0, 0], ["O", "8c", 0.1196, 0.147, 0.8848], ["O", "8c", 0.1469, 0.3005, 0.0117], ["O", "8c", 0.1676, 0.3074, 0.5096], ["O", "8c", 0.1952, 0.4994, 0.1638], ["Cl", "4b", 0, 0.0507, 0.25]], "relaxed_in": "r²SCAN", "starting_structure": "a calculated one from the Materials Project"}, "ground_state": {"method": "r²SCAN", "program": "dft", "energy_above_hull_meV_per_atom": 26, "magnetic_order": "ferromagnetic"}, "notes_on_the_results": {"notes": ["Every transition is moved up by 1.92 eV, which makes the least direct gap 2.34 eV, as in HSE06. That is also its band gap, to within 0.02 eV.", "The transition across r²SCAN's least direct gap, at Γ, is weak: its Kane energy 2|p|²/m is 0.07 eV, as a mean over polarisations (0.04 along a, 0.07 along b and 0.09 along c). That is summed over the 63 transitions within about 0.03 eV of the lowest. No transition at that point up to 3.0 eV higher has a mean Kane energy of 1 eV.", "Some polarisation reaches 1 per μm at 2.41 eV, and at 2.54 eV all of them do, a spread of 0.13 eV. By axis, it is first reached at 2.54 eV along a, 2.48 eV along b and 2.41 eV along c.", "Up to 9 eV, the mean ε₂, smoothed by 0.1 eV, has peaks of 2.0 at 3.2 eV and 2.1 at 4.0 eV.", "The mean index rises by 0.1520 from 656 to 486 nm, for an Abbe number of 6.9, which doesn't count, since the crystal absorbs at or near those wavelengths.", "Sunlight (AM1.5G) offers 8.6 mA/cm² above the band gap of 2.33 eV, of which a film 500 nm thick on a mirror, with no reflection at its front, absorbs 6.7. With only the radiative loss of a perfect absorber with that gap, a film's efficiency would be 12.5%. That is as uncertain as the absorption near the edge.", "The shift exceeds the gap that it corrects, so the strength of the absorption near the edge is uncertain. Where that absorption is strong, the index is uncertain too, even at long wavelengths. In a magnet one shift for all transitions is crude, and those within an ion's own shell, which colour many such crystals, are missing. r²SCAN misplaces the f levels of Eu, so the transitions from or to them are unreliable.", "The remaining notes are on the crystal's structure and ground state.", "Going by its formulas, the lowest mixture of competing phases holds more trivalent Eu than the crystal does. r²SCAN binds that ion too weakly, and so puts the crystal too low against that mixture."]}, "run_times": {"this_property": ["HSE06 single point with band energies (36 atoms, 3×3×3 k-mesh, bands at 6 k-points, spin-polarised): 98 s on 32 vCPUs (AMD EPYC).", "r²SCAN single point with independent-particle optics (36 atoms, 96 k-points, 24-point k-mesh for the optics, 420 bands, k·p interpolation between the k-points, spin-polarised): 3.3 min on 16 vCPUs (AMD EPYC).", "r²SCAN single point with independent-particle optics (36 atoms, 96 k-points, 1 k-point for the optics, 162 empty bands, spin-polarised): 3.6 min on 16 vCPUs (AMD EPYC).", "Together these used 2.7 vCPU-hours."]}}